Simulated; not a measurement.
{"material": "amorphous Si₅₄La₄₀Ti₆ oxide", "nominal_atomic_percent": {"La": 14.29, "O": 64.29, "Si": 19.29, "Ti": 2.14}, "how_its_cells_were_made": "The learned potential PET-MAD-S 1.6 cooled 6 melts of about 98 atoms (starting temperature 3700 to 4200 K) at 82 to 93 K/ps, with its pressure corrected to DFT's, to 45% of their starting temperature, and then to 300 K in a few ps. VASP, in r²SCAN+rVV10 without spin, then relaxed each glass's atoms and volume at 0 K. Springs kept the hot anions from pairing. So fast a quench leaves more disorder than a real glass has, and the composition may really crystallise or unmix.", "cell": "Number 3 of 6. One cell's values scatter about the glass's.", "atoms_in_the_cell": {"La": 14, "O": 63, "Si": 19, "Ti": 2}, "structure": {"method": "A learned potential's quench, last relaxed in r²SCAN+rVV10 by our DFT code.", "cubic_cell_side_angstrom": 11.065, "positions_angstrom": {"La": [[3.64, 5.32, 9.06], [10.75, 5.03, 7.41], [7.68, 5.81, 3.31], [5.28, 8.76, 4.16], [4.43, 0.01, 7.21], [10.22, 5.12, 0.07], [7.7, 6.84, 8.15], [1.56, 9.1, 4.8], [2.49, 4.51, 5.21], [6.1, 9.84, 11.01], [9.88, 0.74, 0.71], [7.51, 2.64, 5.95], [3.2, 1.57, 10.89], [10.44, 10.24, 7.99]], "O": [[6.46, 1.62, 3.72], [1.47, 6.48, 4.31], [3.1, 8.93, 2.87], [0.1, 10.34, 10.4], [1.9, 3.7, 7.58], [8.54, 3.88, 4.29], [8.91, 11.03, 5.9], [8.22, 9.2, 7.53], [10.78, 3.43, 9.55], [1.54, 6.61, 7.26], [9.22, 6.43, 5.98], [5.26, 9.46, 8.69], [10.32, 7.92, 0.11], [7.34, 1.29, 1.25], [3.49, 10.89, 4.89], [4.19, 5.27, 6.45], [2.0, 1.42, 3.29], [4.36, 3.19, 9.51], [5.03, 5.77, 10.91], [6.37, 10.3, 5.76], [5.82, 6.97, 2.35], [9.51, 5.91, 9.14], [5.72, 4.43, 4.43], [5.96, 1.79, 7.5], [8.25, 8.68, 4.9], [1.72, 9.47, 7.22], [3.49, 5.93, 1.98], [2.67, 1.2, 8.46], [9.83, 2.01, 5.01], [0.0, 10.72, 4.25], [0.18, 4.04, 5.27], [3.98, 2.53, 4.51], [1.06, 1.8, 0.89], [10.28, 5.05, 3.19], [4.37, 2.5, 1.76], [2.06, 1.7, 5.94], [10.75, 2.61, 2.89], [9.07, 3.09, 7.62], [4.2, 8.61, 6.45], [9.1, 3.16, 0.87], [6.74, 3.83, 1.99], [0.85, 6.3, 1.79], [3.18, 7.88, 8.8], [1.91, 3.94, 2.41], [5.4, 0.82, 10.02], [4.33, 8.14, 0.66], [1.94, 4.97, 10.94], [5.4, 6.83, 8.22], [7.07, 3.18, 10.39], [8.56, 6.75, 1.33], [9.34, 1.04, 9.43], [6.17, 6.81, 5.23], [1.75, 8.66, 0.57], [6.28, 10.27, 2.53], [3.66, 10.54, 0.7], [0.64, 8.19, 9.15], [10.63, 8.67, 6.13], [6.78, 4.77, 6.84], [8.53, 9.68, 0.9], [10.3, 7.59, 3.73], [0.17, 1.57, 7.76], [7.64, 8.05, 10.27], [8.71, 0.33, 3.24]], "Si": [[10.0, 2.32, 8.68], [7.15, 0.53, 2.73], [9.75, 0.48, 4.53], [1.73, 2.09, 7.51], [2.12, 5.29, 1.43], [5.68, 5.37, 5.82], [4.78, 6.6, 1.17], [3.15, 9.12, 1.27], [0.21, 6.32, 3.31], [9.61, 7.8, 5.25], [8.7, 8.11, 0.44], [1.19, 2.46, 2.35], [2.93, 1.3, 4.6], [1.77, 8.03, 7.97], [7.51, 2.95, 0.86], [0.49, 8.81, 10.66], [10.13, 3.53, 4.16], [7.84, 9.78, 6.08], [4.59, 8.18, 7.97]], "Ti": [[5.32, 3.0, 3.11], [5.89, 2.34, 9.25]]}}, "density": {"method": "The volume that VASP's r²SCAN+rVV10 gave after the learned potential's quench.", "known_error": "It was 4% from the measured density (root mean square) in 45 oxide glasses and dense films.", "g_per_cm3": 4.39}, "thermal_conductivity": {"method": "Calculated by the harmonic theory of Allen and Feldman, in r²SCAN+rVV10 without spin, by our plane-wave PAW DFT code. That relaxed the cell's atoms again at its volume, to 0.003 eV/Å, and found its force constants by perturbation theory, at 500 eV and Γ. They were interpolated to 4×4×4 wavevectors, with the long-ranged forces of the Born charges. A mode's diffusivity sums its couplings to the others by the heat flux, and we gave that sum's delta function a Gaussian's standard deviation of 1.2 meV, which is four spacings of the lower half of the modes. The modes have Bose–Einstein statistics, and the structure is frozen at every temperature. Anharmonicity, the long free paths of sound waves, any electrons' heat and a film's interfaces are left out.", "known_error": "It usually reads low, and it failed its check on films. For about 55 bulk oxide glasses at room temperature, it gave a median 0.8 of the measured value, and 0.65 to 1.1 for eight in ten. About a quarter of those were measured as diffusivities, which we multiplied by our own heat capacities. For 19 oxide and nitride films the median was 0.8 too, but that range was 0.5 to 1.6, and it predicted the changes between one laboratory's films no better than assuming none. In–Zn and In–Ga–Zn oxides read 0.45 to 0.75, and no oxide of Hf or Zr could be checked. Other temperatures are nearly unchecked, and the cold values can be much lower still, as Si₃N₄'s was at 100 K.", "at_300_k_w_per_m_k": 0.658, "along_x_y_and_z_at_300_k_w_per_m_k": [0.71, 0.635, 0.628], "by_temperature_w_per_m_k": {"100 K": 0.365, "150 K": 0.482, "200 K": 0.561, "250 K": 0.617, "300 K": 0.658, "400 K": 0.714, "500 K": 0.748, "600 K": 0.77}}, "dielectric_response": {"method": "Perturbation theory in r²SCAN+rVV10 by our DFT code, on a shifted 2×2×2 mesh, with the ions' part from the harmonic modes at Γ. One soft mode can dominate that part in a cell.", "known_error": "These weren't themselves checked against measurements. In 356 oxide cells both constants were a median 2% above those of a method in VASP, whose static constant erred by about 25% against measured oxides. That one was 1.6 to 1.8 times too high for five of nine films with much La or Zr, and only 0.4 to 0.6 of the four highest measured constants, those of Nb₂O₅, SrTa₂O₆, LaLuO₃ and a bismuth borate.", "electronic_dielectric_constant": 3.24, "static_dielectric_constant": 11.8, "mean_born_charges_e": {"La": 4.09, "O": -2.02, "Si": 3.28, "Ti": 3.94}}, "run_times": ["r²SCAN+rVV10 relaxation, perturbation theory with a field and Allen–Feldman sums in our DFT code (98 atoms): 502 s on 16 vCPUs (AMD EPYC)."]}